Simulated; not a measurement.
{"formula": "CrPd4Ag", "space_group": "Pmmm", "property": "electric field gradients and quadrupole couplings", "method": {"name": "r²SCAN", "program": "our DFT code", "known_error": "In our tests on 74 crystals, none a known magnet or with a U, 83 quadrupole couplings lay typically 10% from the measured ones, but small ones can be far off, and in four salts with nearly degenerate d orbitals Fe's Mössbauer splittings were mostly 1.6 to 3 times too large."}, "notes": ["The gradients are for atoms at rest. Vzz is the tensor's principal value of largest size. A coupling is the size of eQVzz/h, for the isotope's tabulated quadrupole moment Q (Stone, IAEA, INDC(NDS)-0833, 2021). A site's number counts its element's sites in the structure's order.", "The gradients are those of the magnetic state, whose order, uneven filling of the orbitals or slight distortion can give a site a gradient or an asymmetry that the structure's symmetry forbids. Where it makes a site's atoms differ, the largest is given. An NQR line leaves out the hyperfine field of that order, which would split it.", "The remaining notes are on the crystal's structure and ground state.", "r²SCAN puts the magnetic metals Cr, Fe and Co too low in energy beside many of their compounds, so one that has been made can seem unstable, most of all where that element is among its competing phases.", "r²SCAN can give a metal moments that are too large, or that the real one lacks, and can choose the wrong order."], "caution": "Some of these results are doubtful; see the notes after them.", "structure": {"cell": {"a": 2.796, "b": 3.887, "c": 8.372}, "sites": [["Cr", "1a", 0, 0, 0], ["Pd", "2q", 0, 0, 0.3251], ["Pd", "2t", 0.5, 0.5, 0.1602], ["Ag", "1h", 0.5, 0.5, 0.5]], "relaxed_in": "r²SCAN", "starting_structure": "a calculated one from the Alexandria database"}, "values": {"sites": {"Cr": {"Vzz_1e21_V_per_m2": 0.58, "asymmetry": 0.47, "Vzz_axis": "along a (towards a neighbouring Cr)", "isotope": "53Cr", "quadrupole_coupling_size_MHz": 2.12, "highest_NQR_line_MHz": 1.1}, "Pd1": {"Vzz_1e21_V_per_m2": 2.99, "asymmetry": 0.03, "isotope": "105Pd", "quadrupole_coupling_size_MHz": 47.7, "highest_NQR_line_MHz": 14.3}, "Pd2": {"Vzz_1e21_V_per_m2": 2.67, "asymmetry": 0.2, "isotope": "105Pd", "quadrupole_coupling_size_MHz": 42.6, "highest_NQR_line_MHz": 12.7}, "Ag": {"Vzz_1e21_V_per_m2": 1.09, "asymmetry": 0.18}}}, "ground_state": {"method": "r²SCAN", "program": "our DFT code", "energy_above_hull_meV_per_atom": 32, "magnetic_order": "antiferromagnetic"}, "notes_on_the_results": {"notes": ["At Cr, a coarser mesh of k-points changes the gradient by 24%.", "By Löwdin's projections, Cr's d orbitals hold 4.85 electrons, and dxy + dx²−y² − (dxz + dyz)/2 − dz² is −0.07, with z along the axis of Vzz. These counts move charge from anions to cations, so they compare only between sites with like neighbours, and to about 0.03 electron. A positive imbalance makes Vzz more positive, but uneven p orbitals, which aren't counted, often outweigh it.", "The gradient at Pd1 and Pd2 is what is left of large parts that cancel. In our repeats of gradients over 0.3 × 10²¹ V/m² that passed our other checks, our DFT code's and VASP's sizes differed by over a quarter at 3 of 36 sites of Pd and 12 of 55 of Pt.", "At Pd1, Pd2 and Ag, a coarser mesh of k-points may change the gradient by up to a quarter, or by 0.04 × 10²¹ V/m² where it is small."]}, "run_times": {"this_property": ["Our DFT code, r²SCAN single point with electric field gradients, 2 runs (12 atoms, spin-polarised): 29 s (486 k-points) and 47 s (960 k-points) on 16 vCPUs (AMD EPYC).", "Our DFT code, r²SCAN single point (12 atoms, 486 k-points, spin-polarised): 29 s on 16 vCPUs (AMD EPYC).", "Together these used 28 vCPU-minutes."]}}